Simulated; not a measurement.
{"material": "amorphous SiO₂/largely crystalline HfO₂ with an oxide layer of 75% La and 25% Ga", "family": "dipole layers between amorphous silica and largely crystalline hafnia", "design": {"dopant": "La", "codopant": "Ga", "share": 25}, "added_cations_1e14_per_cm2": {"Ga": 1.81, "La": 5.44}, "method": "Learned potentials made this structure. NEP89 quenched the two films, and PET-MAD relaxed them, and then, with every mass set to 25 u, melted the middle of the stack at 5000 K, held it at 3200 K for 4.5 ps, cooled it to 1400 K in 9 ps and then to 100 K, and relaxed it. r²SCAN at 500 eV (PAW, Γ point, dipole correction) then relaxed it for up to 12 steps, towards 0.12 eV/Å. Atoms tagged 0 stayed where the potentials put them, and those tagged 2 moved as one body. The undoped stacks' and crystalline oxides' values were calculated beforehand in the DFT code, with the same PAW files. A threshold shift is the vacuum step of a blank, which is the same stack with a layer of HfO₂, less this stack's.", "check_against_measurements": "This method missed its check: for six elements, differences between mean shifts were 0.32 V off, where 0.25 was allowed and predicting no change gives 0.44. That supports a large change's direction, and not its size. The other quantities are unchecked. No measured shift was compared for Ga.", "limits": "There is no silicon channel, gate metal or fixed charge, and the layer was put at the interface by hand. The potentials have no explicit long-range electrostatics. PET-MAD's energies favour large dipoles more than r²SCAN's do, so it probably exaggerates differences between layers. The slab's free faces can set its gap. The melt's height is fixed by an assumed volume for each oxide, which the added thickness mostly repeats.", "note": "This is one small glass. Its step scatters from glass to glass by 0.6 to 1.2 V, depending on the layer, so only the mean of many is a prediction. A state's shares are as the DFT code divides it among the atoms, and another division would give other shares.", "zero_of_the_shifts": "The blank only adds HfO₂ to HfO₂, which should shift nothing, yet its vacuum step lies 0.26 ± 0.05 V from that of the stack with no layer, for an unknown cause. So the zero of these shifts is unsure by about that much, and those from the blank were mostly more negative than the measured ones.", "threshold_shift_of_all_cells_V": {"mean": -0.557, "standard_error": 0.062, "cells": 128, "mean_from_the_stack_with_no_layer": -0.292}, "r2SCAN": {"vacuum_step_hafnia_less_silica_eV": 0.772, "slab_gap_eV": 3.593, "highest_filled_state_shares": {"O": 0.95, "Si": 0.0, "Hf": 0.05, "La": 0.0, "Ga": 0.0}, "lowest_empty_state_shares": {"O": 0.67, "Si": 0.23, "Hf": 0.0, "La": 0.1, "Ga": 0.0}, "threshold_shift_V": -1.546, "largest_force_left_eV_per_angstrom": 0.061, "dopants": {"Ga": {"effective_coordination_number": 4.32, "oxygen_bond_angstrom": 1.886, "share_of_its_oxygens_on_Si": 0.43, "share_of_its_oxygens_on_Hf": 0.57}, "La": {"effective_coordination_number": 4.79, "oxygen_bond_angstrom": 2.397, "share_of_its_oxygens_on_Si": 0.57, "share_of_its_oxygens_on_Hf": 0.39}}, "Si_O_Si_bridges": 40, "oxygens_on_one_Si": 16, "O_O_bonds": 0}, "structure_from_the_learned_potentials": {"cell_angstrom": [10.5, 10.5, 29.0], "elements": "O O O O O O Si O O O O Si O Si O O O O O O Si Si O O O Si O O Si Si O O Si O O O Si Si O O O Si O Si O Si O O O O O Si Si Si O O Si Si O Si O Si O Si O O O Si O O O Si O O O Hf O O O Hf Hf Hf O O O Hf Hf O O O O O O O O O O O Hf O O Hf O Hf O Hf O O Hf Hf O O Hf O O Hf Hf Hf O O O O O Hf Hf Hf O O O O O O Hf O O O Hf Hf O O Hf Hf O O La O O O La Ga La O O O O O O Ga O O La O La La", "tags": "10001101011011010100010001101011110100110100101110011000110110110010001012112222121121221212222111111221211221212112211222212111121221121112221211111111111111111111", "positions_angstrom": [[10.07, 5.226, 12.275], [0.661, 9.747, 7.976], [6.392, 0.08, 5.711], [7.056, 6.276, 7.601], [7.56, 8.416, 10.594], [6.473, 4.868, 9.592], [3.548, 4.322, 8.223], [9.903, 8.781, 12.105], [1.014, 5.761, 5.353], [1.573, 9.374, 10.594], [7.697, 4.404, 16.434], [2.032, 4.522, 5.652], [7.027, 4.497, 13.796], [6.279, 8.884, 9.683], [0.21, 8.219, 5.858], [8.771, 2.233, 9.289], [8.786, 9.761, 6.701], [3.848, 5.364, 9.409], [6.623, 9.384, 8.126], [3.448, 2.837, 8.87], [7.683, 5.137, 8.532], [6.932, 5.23, 15.241], [4.848, 4.446, 7.254], [6.923, 8.059, 5.776], [3.56, 4.6, 5.0], [10.228, 6.41, 9.315], [5.213, 5.592, 11.703], [0.083, 6.417, 7.765], [1.528, 10.257, 9.241], [8.781, 2.547, 7.726], [9.11, 10.412, 10.257], [2.234, 4.677, 12.146], [1.064, 8.76, 12.088], [7.441, 6.779, 15.268], [0.452, 0.403, 5.598], [9.994, 2.262, 11.577], [10.4, 6.648, 6.154], [6.131, 1.59, 6.279], [0.935, 5.752, 10.13], [4.304, 1.408, 12.158], [1.228, 3.154, 5.203], [1.021, 5.699, 11.799], [7.602, 1.926, 6.838], [0.953, 1.858, 6.164], [9.917, 7.943, 9.677], [5.069, 4.354, 5.647], [8.842, 5.582, 9.608], [5.394, 7.496, 9.703], [6.146, 0.315, 13.154], [2.431, 1.623, 6.774], [10.278, 2.245, 7.218], [9.733, 1.384, 10.285], [5.863, 0.88, 11.617], [3.51, 1.493, 7.966], [5.62, 2.829, 5.327], [5.017, 1.381, 7.432], [9.093, 8.867, 10.709], [4.788, 1.026, 13.82], [8.871, 6.285, 5.668], [5.226, 5.901, 10.149], [0.789, 1.181, 9.667], [7.275, 6.494, 6.009], [4.044, 10.424, 14.707], [1.518, 2.54, 15.023], [2.263, 4.556, 7.264], [8.531, 4.134, 7.594], [5.683, 10.188, 10.483], [10.399, 9.663, 6.531], [6.222, 5.468, 5.255], [3.064, 0.186, 8.775], [1.5, 7.211, 12.234], [7.186, 9.444, 6.59], [7.327, 9.403, 16.72], [4.102, 10.265, 23.987], [4.765, 8.929, 18.116], [9.076, 8.106, 19.838], [9.338, 2.618, 21.986], [7.598, 7.825, 23.942], [7.604, 10.268, 23.99], [5.849, 3.866, 23.57], [6.208, 2.542, 19.832], [7.601, 1.208, 22.465], [0.564, 4.101, 20.222], [7.783, 1.314, 20.377], [4.1, 2.572, 23.937], [0.768, 0.384, 17.65], [4.104, 6.452, 22.464], [9.351, 0.088, 22.176], [4.108, 6.733, 20.345], [4.099, 5.016, 23.995], [2.051, 9.655, 18.814], [2.344, 2.612, 21.985], [0.604, 5.012, 24.0], [9.346, 7.866, 21.984], [5.853, 0.089, 22.173], [7.715, 4.003, 20.216], [1.636, 1.053, 15.789], [7.52, 6.687, 20.333], [2.054, 2.698, 19.817], [8.915, 6.968, 18.245], [5.742, 4.052, 18.598], [5.854, 9.117, 23.562], [5.847, 2.616, 21.982], [9.286, 2.925, 16.767], [7.599, 5.017, 23.999], [9.412, 2.857, 19.873], [9.706, 9.665, 18.621], [0.594, 2.57, 23.94], [9.348, 3.867, 23.574], [5.715, 7.908, 19.751], [5.853, 5.336, 22.18], [4.105, 1.788, 20.296], [7.601, 6.456, 22.47], [4.132, 9.342, 20.464], [3.104, 8.048, 15.397], [2.355, 9.114, 23.562], [0.605, 6.45, 22.467], [7.81, 0.193, 18.164], [0.546, 1.416, 20.359], [2.36, 7.861, 21.978], [7.594, 2.574, 23.942], [4.108, 7.823, 23.935], [9.352, 5.34, 22.187], [2.554, 8.008, 19.905], [4.101, 1.203, 22.462], [0.841, 5.475, 18.594], [2.408, 6.914, 18.222], [5.765, 1.042, 18.385], [9.326, 0.824, 16.718], [0.61, 7.82, 23.934], [0.469, 6.309, 16.654], [2.353, 5.334, 22.177], [9.352, 9.119, 23.567], [2.676, 1.508, 18.174], [0.936, 9.19, 16.271], [0.602, 10.261, 23.993], [7.488, 5.297, 18.619], [3.997, 0.12, 18.944], [2.457, 4.23, 18.511], [2.349, 0.086, 22.174], [0.6, 1.202, 22.467], [2.35, 3.866, 23.57], [1.994, 2.171, 13.527], [5.854, 7.865, 21.978], [4.192, 3.364, 17.005], [5.286, 5.303, 15.555], [6.793, 2.11, 11.261], [10.497, 3.072, 15.193], [9.192, 8.062, 16.22], [2.297, 9.808, 14.93], [4.301, 4.48, 13.554], [9.469, 4.454, 18.274], [0.249, 2.364, 18.123], [7.357, 9.206, 19.619], [1.607, 9.697, 13.235], [2.57, 3.711, 15.47], [6.139, 6.739, 18.111], [1.852, 7.504, 16.571], [7.975, 2.305, 18.244], [4.946, 2.43, 14.583], [8.137, 4.004, 11.864], [0.598, 6.988, 20.137], [5.434, 8.006, 16.155], [2.04, 2.457, 11.468]]}, "structure_after_r2SCAN": {"cell_angstrom": [10.5, 10.5, 29.0], "elements": "O O O O O O Si O O O O Si O Si O O O O O O Si Si O O O Si O O Si Si O O Si O O O Si Si O O O Si O Si O Si O O O O O Si Si Si O O Si Si O Si O Si O Si O O O Si O O O Si O O O Hf O O O Hf Hf Hf O O O Hf Hf O O O O O O O O O O O Hf O O Hf O Hf O Hf O O Hf Hf O O Hf O O Hf Hf Hf O O O O O Hf Hf Hf O O O O O O Hf O O O Hf Hf O O Hf Hf O O La O O O La Ga La O O O O O O Ga O O La O La La", "tags": "10001101011011010100010001101011110100110100101110011000110110110010001012112222121121221212222111111221211221212112211222212111121221121112221211111111111111111111", "positions_angstrom": [[10.116, 5.306, 12.289], [0.661, 9.747, 7.976], [6.392, 0.08, 5.711], [7.056, 6.276, 7.601], [7.567, 8.412, 10.61], [6.459, 4.873, 9.568], [3.548, 4.322, 8.223], [9.953, 8.726, 12.094], [1.014, 5.761, 5.353], [1.595, 9.332, 10.56], [7.8, 4.506, 16.356], [2.032, 4.522, 5.652], [7.087, 4.567, 13.75], [6.293, 8.885, 9.69], [0.21, 8.219, 5.858], [8.787, 2.198, 9.272], [8.786, 9.761, 6.701], [3.845, 5.386, 9.383], [6.623, 9.384, 8.126], [3.448, 2.837, 8.87], [7.683, 5.137, 8.532], [7.004, 5.322, 15.189], [4.848, 4.446, 7.254], [6.923, 8.059, 5.776], [3.56, 4.6, 5.0], [10.225, 6.437, 9.317], [5.21, 5.631, 11.686], [0.083, 6.417, 7.765], [1.534, 10.244, 9.239], [8.781, 2.547, 7.726], [9.106, 10.422, 10.337], [2.261, 4.661, 12.077], [1.118, 8.755, 12.078], [7.507, 6.869, 15.167], [0.452, 0.403, 5.598], [10.038, 2.297, 11.556], [10.4, 6.648, 6.154], [6.131, 1.59, 6.279], [0.947, 5.803, 10.12], [4.394, 1.454, 12.12], [1.228, 3.154, 5.203], [1.071, 5.721, 11.788], [7.602, 1.926, 6.838], [0.953, 1.858, 6.164], [9.888, 7.974, 9.635], [5.069, 4.354, 5.647], [8.843, 5.598, 9.599], [5.406, 7.503, 9.676], [6.244, 0.351, 13.102], [2.431, 1.623, 6.774], [10.278, 2.245, 7.218], [9.741, 1.385, 10.298], [5.935, 0.913, 11.575], [3.51, 1.493, 7.966], [5.62, 2.829, 5.327], [5.017, 1.381, 7.432], [9.102, 8.862, 10.73], [4.89, 1.063, 13.776], [8.871, 6.285, 5.668], [5.227, 5.914, 10.137], [0.786, 1.155, 9.668], [7.275, 6.494, 6.009], [4.126, 10.457, 14.627], [1.63, 2.596, 14.995], [2.263, 4.556, 7.264], [8.531, 4.134, 7.594], [5.713, 10.207, 10.456], [10.399, 9.663, 6.531], [6.222, 5.468, 5.255], [3.064, 0.186, 8.775], [1.586, 7.218, 12.233], [7.186, 9.444, 6.59], [7.449, 9.479, 16.655], [4.256, 10.403, 23.918], [4.882, 9.043, 18.056], [9.215, 8.231, 19.787], [9.492, 2.756, 21.916], [7.752, 7.963, 23.872], [7.758, 10.405, 23.921], [6.003, 4.004, 23.5], [6.359, 2.656, 19.762], [7.755, 1.345, 22.395], [0.686, 4.23, 20.146], [7.933, 1.436, 20.301], [4.254, 2.71, 23.868], [0.871, 0.482, 17.63], [4.258, 6.59, 22.394], [9.505, 0.226, 22.107], [4.253, 6.856, 20.261], [4.253, 5.153, 23.926], [2.189, 9.773, 18.751], [2.498, 2.75, 21.915], [0.758, 5.15, 23.93], [9.5, 8.004, 21.915], [6.007, 0.227, 22.103], [7.853, 4.121, 20.151], [1.762, 1.12, 15.757], [7.663, 6.815, 20.261], [2.194, 2.837, 19.768], [9.098, 7.07, 18.206], [5.885, 4.162, 18.528], [6.008, 9.255, 23.493], [6.001, 2.753, 21.912], [9.384, 3.016, 16.707], [7.753, 5.154, 23.93], [9.548, 2.969, 19.804], [9.834, 9.79, 18.576], [0.748, 2.708, 23.871], [9.502, 4.004, 23.505], [5.859, 8.037, 19.688], [6.007, 5.474, 22.11], [4.256, 1.917, 20.223], [7.755, 6.593, 22.4], [4.275, 9.466, 20.405], [3.194, 8.115, 15.316], [2.509, 9.252, 23.493], [0.759, 6.587, 22.398], [7.925, 0.295, 18.079], [0.705, 1.545, 20.28], [2.514, 7.999, 21.908], [7.748, 2.711, 23.873], [4.262, 7.96, 23.866], [9.506, 5.478, 22.118], [2.695, 8.119, 19.835], [4.255, 1.341, 22.393], [0.936, 5.598, 18.536], [2.502, 7.026, 18.153], [5.884, 1.163, 18.295], [9.431, 0.922, 16.658], [0.764, 7.958, 23.865], [0.574, 6.366, 16.557], [2.507, 5.472, 22.108], [9.506, 9.256, 23.498], [2.81, 1.643, 18.123], [1.026, 9.261, 16.217], [0.756, 10.399, 23.924], [7.628, 5.418, 18.571], [4.122, 0.239, 18.896], [2.562, 4.348, 18.436], [2.503, 0.224, 22.104], [0.754, 1.34, 22.398], [2.504, 4.003, 23.5], [2.141, 2.202, 13.508], [6.008, 8.002, 21.908], [4.301, 3.43, 17.012], [5.362, 5.379, 15.498], [6.865, 2.133, 11.2], [10.607, 3.117, 15.117], [9.297, 8.118, 16.158], [2.374, 9.868, 14.889], [4.333, 4.49, 13.563], [9.582, 4.557, 18.195], [0.358, 2.469, 18.045], [7.496, 9.324, 19.54], [1.651, 9.744, 13.184], [2.68, 3.78, 15.406], [6.294, 6.866, 18.042], [1.944, 7.573, 16.494], [8.079, 2.417, 18.172], [5.07, 2.457, 14.543], [8.215, 4.035, 11.895], [0.739, 7.112, 20.083], [5.525, 8.098, 16.109], [2.081, 2.426, 11.457]]}, "run_times": ["melt and quench of 2 cells with the learned potential PET-MAD, 64 runs (164 atoms): 2,234 to 7,259 s each on 4 vCPUs (AMD EPYC, Intel Xeon).", "r²SCAN relaxation, 128 runs (164 atoms): 120 to 1,363 s each on 16 vCPUs (AMD EPYC, Intel Xeon).", "HSE06 single point, 4 runs (164 atoms): 431 to 812 s each on 16 vCPUs (AMD EPYC, Intel Xeon)."]}